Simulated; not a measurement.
{"formula": "Ba2CrO4", "space_group": "Pnma", "property": "vacancy", "of": {"defect": "Ba vacancy", "site": ["Ba", "4c", 0.3494, 0.25, 0.9262], "charge": 0}, "method": {"name": "r²SCAN+U (U = 1 eV on Cr) supercell, relaxed in a fixed cell", "program": "dft", "known_error": ""}, "notes": ["It is in a ferrimagnetic supercell of 112 atoms that repeats every 13.0 Å.", "In the compound the chemical potential of Ba is at most its element's, and wherever it is lower, the vacancy costs less by as much.", "Only the neutral defect was calculated, though in a crystal with a gap a charged one may cost less.", "An element's sites are numbered in the order in which the structure lists them.", "The remaining notes are on the crystal's structure and ground state.", "In our tests on oxides, the gap in r²SCAN with a U missed measured ones by 0.5 eV on average, and was about as often too wide as too narrow.", "r²SCAN+U can choose the wrong magnetic order, or give one to a crystal that really has none."], "caution": "The crystal's structure or ground state is in some doubt; see the notes after the results.", "structure": {"cell": {"a": 7.637, "b": 5.9, "c": 10.526}, "sites": [["Ba", "4c", 0.0059, 0.25, 0.1961], ["Ba", "4c", 0.3494, 0.25, 0.9262], ["Cr", "4c", 0.2816, 0.25, 0.5783], ["O", "4c", 0.0107, 0.25, 0.9197], ["O", "4c", 0.1888, 0.25, 0.4217], ["O", "8d", 0.1915, 0.0046, 0.648]], "relaxed_in": "r²SCAN+U (U = 1 eV on Cr)", "starting_structure": "a calculated one from the Materials Project"}, "values": {"formation_energy_with_its_atom_put_in_its_element_eV": 4.8, "element_as": "bcc Ba (space group Im-3m)", "change_of_net_moment_muB": 0.0}, "ground_state": {"method": "r²SCAN+U", "program": "dft", "energy_above_hull_meV_per_atom": 0, "magnetic_order": "ferrimagnetic", "kind_of_order_is_decided_in_this_method": false}, "notes_on_the_results": {"notes": ["Of the sites that DFT relaxed, the cheapest is Ba2.", "Relaxing moves the nearest atoms: 8 O by 0.10 to 0.34 Å outwards. The only distance that shortens by 0.4 Å or more, to under 3.6 Å, is Ba–O, from 3.84 to 3.37 Å.", "The crystal's gap in r²SCAN+U is 1.83 eV, and the vacancy leaves 2.0 empty states in it, about 1.2 eV above the valence band, and 2.0 empty states about 0.3 eV above the valence band.", "If Ba's charge in the crystal is +2, as was assumed, its vacancy leaves two holes. A U can hold them on single atoms, so relaxations were started with them on chosen atoms, and with none chosen. In the lowest, they go mainly to 1 Cr at 3.5 Å and 1 Cr at 4.3 Å from the empty site. The moment within those atoms' spheres is 0.7 to 0.8 μB, against 1.5 in the crystal. Of the four starts, one ended in that state. The start on 1 Cr at 3.3 Å and 1 Cr at 3.5 Å ended with them on 1 Cr at 3.3 Å and 1 Cr at 3.5 Å, 0.07 eV higher. The start on 1 Cr at 3.3 Å and 1 Cr at 4.3 Å ended with them partly on 1 Cr at 3.3 Å and 1 Cr at 4.3 Å, 0.03 eV higher, and with a net moment of 18.0 μB in the cell against the lowest's 16.0. The start with none chosen ended with them partly on 2 Cr at 3.5 Å and 1 Cr at 4.3 Å, 0.03 eV higher. No start put a lone hole on a single anion. Other placements may be lower.", "One Ba lies 7.9 Å away, about as far as the supercell reaches, yet its bond to one O, which is 5.5 Å from the defect, goes from 3.09 to 3.20 Å. So the distortion may be that of the defect and its copies together, and a lone one's may differ. A learned potential (PET-OMat) gave DFT its first guesses, and found no other low minimum by pushing the atoms around this vacancy. Two further starting structures for DFT, on one of the sites, had a new bond between two of the vacancy's anions. Those gave no clearly lower form. Also relaxed: another Ba2, 0.01 eV higher (its largest move is O's 0.53 Å and its shortest new contact is Ba–O at 3.07 Å); a third Ba2, 0.01 eV higher (its largest move is O's 0.55 Å and its shortest new contact is Ba–O at 3.07 Å); a fourth Ba2, 0.02 eV higher (its largest move is O's 0.53 Å and its shortest new contact is Ba–O at 3.07 Å); Ba1, 0.92 eV higher; another Ba1, 0.93 eV higher; a third Ba1, 0.93 eV higher; a fourth Ba1, 0.93 eV higher.", "The remaining notes are on the crystal's structure and ground state.", "The magnetic order is undecided, since the lowest states are too close to rank with confidence.", "The gap depends on the order: in r²SCAN+U and on the same k-points, another state, with opposed spins and no net moment, has a gap that is 0.08 eV wider."]}, "run_times": {"this_property": ["The learned potential PET-OMat, relaxations of a supercell with a vacancy (111 atoms, 8 defect positions): 8.7 min on 16 vCPUs (AMD EPYC).", "r²SCAN+U relaxation in a fixed cell, 40 runs (4 k-points, spin-polarised): from 2.8 min (112 atoms, 5 steps) to 42 min (111 atoms, 34 steps) on 16 vCPUs, summing to 8.3 h.", "r²SCAN+U single point (28 atoms, 16 k-points, spin-polarised): 36 s on 4 vCPUs (Intel Xeon).", "r²SCAN+U single point, 5 runs (spin-polarised): from 22 s (28 atoms, 32 k-points) to 2.8 min (111 atoms, 2×2×2 k-mesh) on 16 vCPUs (Intel Xeon), summing to 11 min.", "Together these used 138 vCPU-hours.", "Its runs, timed or not, include those on the perfect crystal, but not any shared ones behind its element's energy."]}}